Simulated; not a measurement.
{"formula": "La2CrO6", "space_group": "C2/c", "property": "vacancy", "of": {"defect": "O vacancy", "site": ["O", "8f", 0.0013, 0.2368, 0.4074], "charge": 0}, "method": {"name": "r²SCAN supercell, relaxed in a fixed cell", "program": "dft", "known_error": "In 25 pure metals the vacancy's energy was 0.3 eV from the measured one on average and up to 1.1 eV off, and O's in twelve oxides 0.8 eV and up to 1.9; no alloy or metallic compound was checked, and of magnetic compounds only two oxides, whose O vacancies were 0.3 and 0.9 eV too high."}, "notes": ["It is in a supercell of 108 atoms that repeats every 11.4 Å.", "In the compound the chemical potential of O is at most its element's, and wherever it is lower, the vacancy costs less by as much.", "Only the neutral defect was calculated, though in a crystal with a gap a charged one may cost less.", "An element's sites are numbered in the order in which the structure lists them.", "The remaining notes are on the crystal's structure and ground state.", "The gap in r²SCAN is typically 20 to 30% too narrow, by our tests."], "values": {"formation_energy_with_its_atom_put_in_its_element_eV": 3.02, "the_same_with_no_atom_moved_eV": 4.29, "element_as": "O₂ molecules", "change_of_net_moment_muB": 2.0}, "structure": {"cell": {"a": 14.443, "b": 4.403, "c": 8.447, "beta": 107.29}, "sites": [["La", "8f", 0.1697, 0.0077, 0.0847], ["Cr", "4e", 0, 0.4581, 0.25], ["O", "8f", 0.0013, 0.2368, 0.4074], ["O", "8f", 0.0978, 0.3329, 0.7976], ["O", "8f", 0.2437, 0.4791, 0.622]], "relaxed_in": "r²SCAN", "starting_structure": "a measured one from the Crystallography Open Database"}, "ground_state": {"method": "r²SCAN", "program": "dft", "energy_above_hull_meV_per_atom": 0, "magnetic_order": "none"}, "notes_on_the_results": {"notes": ["Of the sites that DFT relaxed, the cheapest is O1.", "Relaxing moves the nearest atom, Cr, by 0.91 Å outwards. The distances that shorten by 0.4 Å or more, to under 3.6 Å, are 1 Cr–O from 3.20 to 1.82 Å, 2 Cr–La from 3.95 to 3.37 Å, 1 Cr–Cr from 4.24 to 3.33 Å, 1 Cr–O from 3.68 to 2.98 Å and 1 O–O from 3.25 to 2.83 Å.", "The largest moments of single atoms, up to 0.7 μB, are on 1 Cr at 1.6 Å and 1 Cr at 5.7 Å from the empty site. No start put an electron on a chosen atom, so other placements may be lower. The crystal's gap in r²SCAN is 2.26 eV, and the vacancy leaves 2.0 electrons in it, about 1.6 eV above the valence band.", "A learned potential (PET-OMat) gave DFT its first guesses, and found no other low minimum by pushing the atoms around this vacancy. Also relaxed: O2, 0.67 eV higher (its largest move is O's 0.41 Å and its highest filled level lies about 1.1 eV above the valence band); O1 from the undistorted crystal, 0.73 eV higher (its largest move is O's 1.15 Å, its shortest new contact is La–O at 2.71 Å and its highest filled level lies about 1.2 eV above the valence band); O3, 0.78 eV higher (its largest move is O's 0.60 Å, its shortest new contact is O–O at 3.10 Å and its highest filled level lies about 2.1 eV above the valence band)."]}, "run_times": {"this_property": ["The learned potential PET-OMat, relaxations of a supercell with a vacancy (107 atoms, 3 defect positions): 4.1 min on 16 vCPUs (AMD EPYC).", "r²SCAN relaxation in a fixed cell, 9 runs (107 atoms, 4 k-points): from 52 s (6 steps) to 8.9 min (spin-polarised, 20 steps) on 16 vCPUs (AMD EPYC), summing to 21 min.", "r²SCAN single point, 14 runs (107 atoms, 4 k-points, spin-polarised): 61 s to 2.4 min each on 16 vCPUs (AMD EPYC), summing to 22 min.", "r²SCAN single point, 2 runs (18 atoms): 16 s (24 k-points) and 16 s (72 k-points) on 4 vCPUs (AMD EPYC).", "r²SCAN single point, 7 runs (107 atoms, spin-polarised): from 64 s to 4.0 min (both of those: 4 k-points) on 16 vCPUs (AMD EPYC), summing to 14 min.", "r²SCAN relaxation in a fixed cell, 4 runs (4 k-points): from 51 s (108 atoms, 6 steps) to 8.4 min (107 atoms, spin-polarised, 26 steps) on 16 vCPUs (AMD EPYC), summing to 13 min.", "Together these used 20 vCPU-hours.", "Its runs, timed or not, include those on the perfect crystal, but not any shared ones behind its element's energy."]}}